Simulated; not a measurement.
{"material": "Pt(001) on NaTaO₃(010) (orthorhombic perovskite structure)", "family": "metal films on oxides and halides", "design": {"metal": "Pt(001)", "substrate": "NaTaO3(010)"}, "interface": "Pt(001) on NaTaO₃(010) (orthorhombic perovskite structure)", "metal_structure": "fcc", "model": "A clean film on a clean face, at 0 K. It is strained to a common cell with at least six of its atoms to a layer, and never to a smaller one or a multiple of that, even where the two lattices match, so it usually meets the face at many different sites. The work of adhesion is the work to part them, or twice the metal's surface energy if that is less. The contact angle follows from it by the Young–Dupré equation.", "method": "r²SCAN+rVV10 with PAW, in the DFT code. The learned potential PET-MAD searched for the face's reconstruction and the film's placing, and DFT relaxed the lowest that it found, with the ceramic's lower half held and the film's outer layers rigid. There is no dipole correction. The film was laid on two reconstructions. The first is from a search of the face's smallest cell, and the second is the lowest that fits this cell from further searches, of larger cells too. The work is counted from the more stable interface, which is the second, to the lower of the two bare slabs and of the two free films. The structures, the distances and the work before the sides relax are that interface's. The ceramic's surface energy is that of the lowest reconstruction that PET-MAD found in short searches of the face's smallest cell and of larger ones, by r²SCAN+rVV10, with its own PAW datasets and a smooth cutoff centred on 540 eV. It was relaxed on the slab's top, and the underside's share was taken off, so that the value is for a slab with it on both faces. A longer search might lower it. The metal's surface energy is for the film's own strain, by r²SCAN+rVV10, with its own PAW datasets and a smooth cutoff centred on 570 eV. The crystal was strained in the plane as the film is, and its planes' spacing was relaxed. A slab of eight such planes, with one cell in the plane and so no room to reconstruct, was relaxed, and counted from that crystal. With no strain that method gives 2.49 J/m², against 2.50 at 450 eV in the DFT code. Each material's crystal and the ceramic's surface energy were calculated once beforehand, and aren't among this design's timed runs. The crystals are from the DFT code.", "check_against_measurements": {"summary": "The work of adhesion was compared with published wetting, mostly read at second hand (Harding 1970, Ogino 1973, Li 1992, Gladkikh 2015, and others). Nearly all is of liquid drops, whose works were divided by 0.78, the median ratio of the liquids' measured tensions to the calculated surface energies. On 46 pairs, changes were 0.73 J/m² off, against 0.84 for predicting none, but changes of substrate alone were no better than predicting none, and Fe, Co and Ni on silica came out about 1 J/m² too low. So the least change is supported only for a change of metal. A single contact angle, fitted to all pairs, does better, at 0.60. Pairs that reacted in the laboratory were left out, though some are allowed here, such as Ti on MgO. The angle was not scored, and the height and the barrier are unchecked. Three pairs that were found later, on Y₂O₃ and BaTiO₃, were missed by 0.4 to 0.6 J/m², and leave those figures nearly as they are. Only 16 of the listed crystals were compared, so the rest are unchecked, as are films of Sb, Bi and compounds.", "properties": {"work of adhesion": {"bar": "missed, with an error in a change of 0.73 J/m² where at most 0.45 was allowed, and 73% of signs right where 80% were needed", "least_change_taken_as_resolved": "0.8 J/m²"}}, "failed": {"a work of adhesion's change between two substrates": "an error in a change of 0.68 J/m², against a bar of 0.45 and 0.60 for predicting no change"}}, "warnings": ["This face is polar, so half of its outermost plane was moved to the slab's other side. A real one may be compensated otherwise.", "There is no Hubbard U, and no spin unless the metal is a magnet, so electrons that pass to the oxide's cations are poorly described."], "caution": "Some of these results are doubtful; see the notes after them.", "work_of_adhesion_J_per_m2": 0.84, "work_to_part_J_per_m2": 0.84, "work_to_part_before_sides_relax_J_per_m2": 1.23, "work_to_part_by_PET_MAD_J_per_m2": 0.36, "given_back_as_sides_relax_J_per_m2": {"film": 0.19, "ceramic": 0.21}, "contact_angle_degrees": 130, "metal_surface_energy_J_per_m2": 2.33, "ceramic_surface_energy_mean_of_both_faces_J_per_m2": 1.21, "first_layer_above_highest_ceramic_atom_angstrom": 2.28, "first_layer_to_nearest_ceramic_atom": {"Pt–Ta": {"least_angstrom": 3.26, "mean_angstrom": 4.24, "film_atoms": 17, "film_atoms_near_the_least": 1, "near_means_within_angstrom": 0.35}, "Pt–O": {"least_angstrom": 2.04, "mean_angstrom": 3.06, "film_atoms": 17, "film_atoms_near_the_least": 4, "near_means_within_angstrom": 0.35}, "Pt–Na": {"least_angstrom": 2.91, "mean_angstrom": 3.12, "film_atoms": 17, "film_atoms_near_the_least": 14, "near_means_within_angstrom": 0.35}}, "in_the_top_angstrom_of_a_cell_of_the_bare_face": "8 O and 8 Na, over the 4 cells that the film spans, for the reconstruction under the film", "area_angstrom2": 119.6, "film_principal_strains": [-0.0382, -0.0503], "angle_as_laid_between_film_shortest_in_plane_bond_and_face_shortest_repeat_degrees": 14.2, "k_mesh": [3, 3, 1], "electron_barrier_with_HSE06_edges_eV": 1.34, "ceramic_HSE06_gap_on_its_mesh_eV": 4.3, "barrier_range_over_the_middle_atoms_eV": 0.22, "barrier_definition": "The bulk's HSE06 conduction edge, lined up on the electrostatic potential at the slab's middle atoms, less the slab's r²SCAN+rVV10 Fermi level. The range is the span of those atoms' line-ups. That span is between single sites of a thin, relaxed slab, and isn't the mean's error. In 173 test designs the innermost atoms alone moved the mean by at most about 0.25 eV.", "crystals": ["NaTaO₃ is indexed in Pnma, with a = 5.504 Å, b = 7.742 Å, c = 5.435 Å, as DFT relaxed it. It started from the Crystallography Open Database's entry 2310716, which PET-MAD relaxed first."], "structure_relaxed_by_PET_MAD": {"cell_angstrom": [[10.87, 0.0, 0.0], [0.0, 11.008, 0.0], [0.0, 0.0, 35.064]], "elements": ["Ta", "Ta", "Ta", "Ta", "O", "O", "O", "O", "O", "O", "O", "O", "Na", "Na", "Na", "Na", "Na", "Na", "Na", "Na", "O", "O", "O", "O", "O", "O", "O", "O", "O", "O", "O", "O", "O", "O", "O", "O", "Ta", "Ta", "Ta", "Ta", "Ta", "Ta", "Ta", "Ta", "O", "O", "O", "O", "O", "O", "O", "O", "Na", "Na", "Na", "Na", "Na", "Na", "Na", "Na", "O", "O", "O", "O", "O", "O", "O", "O", "O", "O", "O", "O", "O", "O", "O", "O", "Ta", "Ta", "Ta", "Ta", "Ta", "Ta", "Ta", "Ta", "O", "O", "O", "O", "O", "O", "O", "O", "Na", "Na", "Na", "Na", "Na", "Na", "Na", "Na", "O", "O", "O", "O", "O", "O", "O", "O", "O", "O", "O", "O", "O", "O", "O", "O", "Ta", "Ta", "Ta", "Ta", "Ta", "Ta", "Ta", "Ta", "O", "O", "O", "O", "O", "O", "O", "O", "Na", "Na", "Na", "Na", "Na", "Na", "Na", "Na", "O", "O", "O", "O", "O", "O", "O", "O", "O", "O", "O", "O", "O", "O", "O", "O", "Ta", "Ta", "Ta", "Ta", "Pt", "Pt", "Pt", "Pt", "Pt", "Pt", "Pt", "Pt", "Pt", "Pt", "Pt", "Pt", "Pt", "Pt", "Pt", "Pt", "Pt", "Pt", "Pt", "Pt", "Pt", "Pt", "Pt", "Pt", "Pt", "Pt", "Pt", "Pt", "Pt", "Pt", "Pt", "Pt", "Pt", "Pt", "Pt", "Pt", "Pt", "Pt", "Pt", "Pt", "Pt", "Pt", "Pt", "Pt", "Pt", "Pt", "Pt", "Pt", "Pt", "Pt", "Pt", "Pt", "Pt", "Pt", "Pt", "Pt", "Pt", "Pt", "Pt", "Pt", "Pt", "Pt", "Pt", "Pt", "Pt", "Pt", "Pt", "Pt"], "positions_angstrom": [[1.242, 9.533, 6.962], [1.242, 4.029, 6.962], [6.677, 9.533, 6.962], [6.677, 4.029, 6.962], [2.192, 10.656, 5.887], [2.192, 5.152, 5.887], [7.626, 10.656, 5.887], [7.626, 5.152, 5.887], [0.294, 2.871, 5.948], [0.294, 8.375, 5.948], [5.729, 2.871, 5.948], [5.729, 8.375, 5.948], [3.816, 6.709, 6.636], [3.816, 1.205, 6.636], [9.251, 6.709, 6.636], [9.251, 1.205, 6.636], [9.386, 3.98, 5.5], [9.386, 9.484, 5.5], [3.951, 3.98, 5.5], [3.951, 9.484, 5.5], [5.234, 10.779, 7.498], [5.234, 5.275, 7.498], [10.668, 10.779, 7.498], [10.668, 5.275, 7.498], [2.85, 2.97, 7.484], [2.85, 8.474, 7.484], [8.285, 2.97, 7.484], [8.285, 8.474, 7.484], [1.143, 3.884, 9.1], [1.143, 9.388, 9.1], [6.578, 3.884, 9.1], [6.578, 9.388, 9.1], [1.625, 1.133, 9.268], [1.625, 6.637, 9.268], [7.06, 1.133, 9.268], [7.06, 6.637, 9.268], [0.058, 0.085, 9.435], [0.058, 5.589, 9.435], [5.493, 0.085, 9.435], [5.493, 5.589, 9.435], [2.795, 2.81, 9.454], [2.795, 8.314, 9.454], [8.23, 2.81, 9.454], [8.23, 8.314, 9.454], [4.304, 1.579, 9.598], [4.304, 7.083, 9.598], [9.738, 1.579, 9.598], [9.738, 7.083, 9.598], [3.91, 4.309, 9.819], [3.91, 9.813, 9.819], [9.345, 4.309, 9.819], [9.345, 9.813, 9.819], [2.743, 0.162, 11.366], [2.743, 5.666, 11.366], [8.178, 0.162, 11.366], [8.178, 5.666, 11.366], [5.417, 2.945, 11.358], [5.417, 8.448, 11.358], [10.852, 2.945, 11.358], [10.852, 8.448, 11.358], [0.402, 5.394, 11.372], [0.402, 10.897, 11.372], [5.837, 5.394, 11.372], [5.837, 10.897, 11.372], [2.32, 2.685, 11.369], [2.32, 8.188, 11.369], [7.754, 2.685, 11.369], [7.754, 8.188, 11.369], [3.858, 4.342, 13.015], [3.858, 9.846, 13.015], [9.293, 4.342, 13.015], [9.293, 9.846, 13.015], [4.294, 1.59, 13.015], [4.294, 7.094, 13.015], [9.729, 1.59, 13.015], [9.729, 7.094, 13.015], [2.717, 2.752, 13.304], [2.717, 8.256, 13.304], [8.152, 2.752, 13.304], [8.152, 8.256, 13.304], [0.0, 0.0, 13.304], [0.0, 5.504, 13.304], [5.435, 0.0, 13.304], [5.435, 5.504, 13.304], [1.564, 1.165, 13.602], [1.561, 6.671, 13.593], [7.027, 1.156, 13.592], [7.028, 6.655, 13.591], [1.158, 3.916, 13.599], [1.153, 9.425, 13.606], [6.562, 3.907, 13.604], [6.561, 9.408, 13.592], [2.748, 5.413, 15.209], [2.732, 10.926, 15.26], [8.124, 5.309, 15.259], [8.121, 10.842, 15.264], [10.851, 2.676, 15.248], [10.867, 8.18, 15.228], [5.481, 2.553, 15.265], [5.464, 8.087, 15.259], [5.075, 0.127, 15.248], [5.066, 5.67, 15.255], [10.452, 0.024, 15.26], [10.467, 5.479, 15.235], [3.131, 2.772, 15.243], [3.116, 8.264, 15.248], [8.512, 2.889, 15.278], [8.526, 8.41, 15.242], [1.134, 3.922, 16.925], [1.14, 9.433, 16.907], [6.577, 3.937, 16.884], [6.619, 9.413, 16.921], [1.545, 1.19, 16.9], [1.609, 6.657, 16.833], [6.987, 1.196, 16.931], [7.014, 6.67, 16.911], [0.024, 0.08, 17.181], [0.068, 5.593, 17.14], [5.472, 10.889, 17.182], [5.451, 5.417, 17.179], [2.682, 2.828, 17.158], [2.668, 8.329, 17.17], [8.126, 2.68, 17.223], [8.166, 8.145, 17.168], [4.278, 1.587, 17.507], [4.306, 7.124, 17.564], [9.724, 1.626, 17.403], [9.82, 7.163, 17.215], [3.824, 4.391, 17.325], [3.832, 9.854, 17.316], [9.289, 4.413, 17.544], [9.274, 9.864, 17.557], [1.786, 9.522, 20.573], [1.662, 4.119, 20.328], [6.169, 10.037, 20.941], [6.301, 4.145, 20.68], [8.358, 1.798, 21.057], [7.144, 7.082, 20.724], [0.956, 1.346, 20.463], [0.868, 6.88, 20.696], [0.109, 5.46, 19.128], [0.131, 10.779, 19.13], [5.577, 5.639, 19.145], [5.54, 0.103, 19.092], [2.608, 2.589, 19.107], [2.499, 7.951, 19.128], [7.922, 3.09, 19.162], [8.2, 8.222, 19.138], [5.099, 8.077, 20.549], [5.056, 2.308, 20.853], [8.578, 5.35, 20.938], [8.305, 10.759, 20.43], [3.022, 0.205, 20.4], [3.199, 5.748, 20.774], [10.406, 3.065, 20.42], [10.49, 8.797, 20.97], [4.12, 6.909, 19.624], [4.1, 1.353, 19.578], [9.416, 4.336, 19.627], [9.438, 9.658, 19.637], [9.231, 3.413, 23.503], [6.655, 2.86, 23.547], [4.176, 2.413, 22.703], [1.699, 1.471, 23.287], [10.022, 0.895, 23.487], [8.416, 5.936, 23.115], [5.805, 5.425, 23.434], [3.284, 4.914, 22.66], [0.814, 4.172, 23.281], [7.994, 8.638, 23.426], [5.37, 8.153, 23.44], [2.831, 7.353, 23.532], [11.084, 6.724, 23.53], [7.394, 0.26, 23.536], [4.748, 10.832, 23.508], [2.24, 9.927, 23.501], [10.496, 9.304, 22.982], [11.132, 2.553, 25.498], [8.448, 1.857, 25.553], [5.826, 1.261, 25.543], [3.248, 0.784, 25.528], [0.743, -0.07, 25.505], [10.27, 5.095, 25.506], [7.714, 4.461, 25.495], [5.133, 3.845, 25.594], [2.815, 3.314, 24.758], [9.605, 7.669, 25.511], [7.088, 6.997, 25.348], [4.502, 6.436, 25.532], [1.982, 5.679, 25.533], [9.088, 10.232, 25.429], [6.477, 9.626, 25.525], [3.872, 9.07, 25.52], [1.286, 8.34, 25.51], [9.392, 3.509, 27.601], [6.834, 2.861, 27.601], [4.276, 2.214, 27.601], [1.719, 1.566, 27.601], [10.031, 0.919, 27.601], [8.752, 6.099, 27.601], [6.195, 5.451, 27.601], [3.637, 4.804, 27.601], [1.08, 4.156, 27.601], [8.113, 8.689, 27.601], [5.555, 8.041, 27.601], [2.998, 7.394, 27.601], [11.31, 6.746, 27.601], [7.473, 0.271, 27.601], [4.916, 10.631, 27.601], [2.358, 9.984, 27.601], [10.67, 9.336, 27.601], [10.99, 2.538, 29.564], [8.432, 1.89, 29.564], [5.875, 1.242, 29.564], [3.317, 0.595, 29.564], [0.76, -0.052, 29.564], [10.351, 5.128, 29.564], [7.793, 4.48, 29.564], [5.236, 3.832, 29.564], [2.678, 3.185, 29.564], [9.711, 7.718, 29.564], [7.154, 7.07, 29.564], [4.596, 6.422, 29.564], [2.039, 5.775, 29.564], [9.072, 10.308, 29.564], [6.514, 9.66, 29.564], [3.957, 9.013, 29.564], [1.399, 8.365, 29.564]]}, "structure_relaxed_by_DFT": {"cell_angstrom": [[10.87, 0.0, 0.0], [0.0, 11.008, 0.0], [0.0, 0.0, 35.064]], "elements": ["Ta", "Ta", "Ta", "Ta", "O", "O", "O", "O", "O", "O", "O", "O", "Na", "Na", "Na", "Na", "Na", "Na", "Na", "Na", "O", "O", "O", "O", "O", "O", "O", "O", "O", "O", "O", "O", "O", "O", "O", "O", "Ta", "Ta", "Ta", "Ta", "Ta", "Ta", "Ta", "Ta", "O", "O", "O", "O", "O", "O", "O", "O", "Na", "Na", "Na", "Na", "Na", "Na", "Na", "Na", "O", "O", "O", "O", "O", "O", "O", "O", "O", "O", "O", "O", "O", "O", "O", "O", "Ta", "Ta", "Ta", "Ta", "Ta", "Ta", "Ta", "Ta", "O", "O", "O", "O", "O", "O", "O", "O", "Na", "Na", "Na", "Na", "Na", "Na", "Na", "Na", "O", "O", "O", "O", "O", "O", "O", "O", "O", "O", "O", "O", "O", "O", "O", "O", "Ta", "Ta", "Ta", "Ta", "Ta", "Ta", "Ta", "Ta", "O", "O", "O", "O", "O", "O", "O", "O", "Na", "Na", "Na", "Na", "Na", "Na", "Na", "Na", "O", "O", "O", "O", "O", "O", "O", "O", "O", "O", "O", "O", "O", "O", "O", "O", "Ta", "Ta", "Ta", "Ta", "Pt", "Pt", "Pt", "Pt", "Pt", "Pt", "Pt", "Pt", "Pt", "Pt", "Pt", "Pt", "Pt", "Pt", "Pt", "Pt", "Pt", "Pt", "Pt", "Pt", "Pt", "Pt", "Pt", "Pt", "Pt", "Pt", "Pt", "Pt", "Pt", "Pt", "Pt", "Pt", "Pt", "Pt", "Pt", "Pt", "Pt", "Pt", "Pt", "Pt", "Pt", "Pt", "Pt", "Pt", "Pt", "Pt", "Pt", "Pt", "Pt", "Pt", "Pt", "Pt", "Pt", "Pt", "Pt", "Pt", "Pt", "Pt", "Pt", "Pt", "Pt", "Pt", "Pt", "Pt", "Pt", "Pt", "Pt", "Pt"], "positions_angstrom": [[1.242, 9.533, 6.962], [1.242, 4.029, 6.962], [6.677, 9.533, 6.962], [6.677, 4.029, 6.962], [2.192, 10.656, 5.887], [2.192, 5.152, 5.887], [7.626, 10.656, 5.887], [7.626, 5.152, 5.887], [0.294, 2.871, 5.948], [0.294, 8.375, 5.948], [5.729, 2.871, 5.948], [5.729, 8.375, 5.948], [3.816, 6.709, 6.636], [3.816, 1.205, 6.636], [9.251, 6.709, 6.636], [9.251, 1.205, 6.636], [9.386, 3.98, 5.5], [9.386, 9.484, 5.5], [3.951, 3.98, 5.5], [3.951, 9.484, 5.5], [5.234, 10.779, 7.498], [5.234, 5.275, 7.498], [10.668, 10.779, 7.498], [10.668, 5.275, 7.498], [2.85, 2.97, 7.484], [2.85, 8.474, 7.484], [8.285, 2.97, 7.484], [8.285, 8.474, 7.484], [1.143, 3.884, 9.1], [1.143, 9.388, 9.1], [6.578, 3.884, 9.1], [6.578, 9.388, 9.1], [1.625, 1.133, 9.268], [1.625, 6.637, 9.268], [7.06, 1.133, 9.268], [7.06, 6.637, 9.268], [0.058, 0.085, 9.435], [0.058, 5.589, 9.435], [5.493, 0.085, 9.435], [5.493, 5.589, 9.435], [2.795, 2.81, 9.454], [2.795, 8.314, 9.454], [8.23, 2.81, 9.454], [8.23, 8.314, 9.454], [4.304, 1.579, 9.598], [4.304, 7.083, 9.598], [9.738, 1.579, 9.598], [9.738, 7.083, 9.598], [3.91, 4.309, 9.819], [3.91, 9.813, 9.819], [9.345, 4.309, 9.819], [9.345, 9.813, 9.819], [2.743, 0.162, 11.366], [2.743, 5.666, 11.366], [8.178, 0.162, 11.366], [8.178, 5.666, 11.366], [5.417, 2.945, 11.358], [5.417, 8.448, 11.358], [10.852, 2.945, 11.358], [10.852, 8.448, 11.358], [0.402, 5.394, 11.372], [0.402, 10.897, 11.372], [5.837, 5.394, 11.372], [5.837, 10.897, 11.372], [2.32, 2.685, 11.369], [2.32, 8.188, 11.369], [7.754, 2.685, 11.369], [7.754, 8.188, 11.369], [3.858, 4.342, 13.015], [3.858, 9.846, 13.015], [9.293, 4.342, 13.015], [9.293, 9.846, 13.015], [4.294, 1.59, 13.015], [4.294, 7.094, 13.015], [9.729, 1.59, 13.015], [9.729, 7.094, 13.015], [2.717, 2.752, 13.304], [2.717, 8.256, 13.304], [8.152, 2.752, 13.304], [8.152, 8.256, 13.304], [0.0, 0.0, 13.304], [0.0, 5.504, 13.304], [5.435, 0.0, 13.304], [5.435, 5.504, 13.304], [1.565, 1.168, 13.608], [1.561, 6.673, 13.597], [7.026, 1.16, 13.598], [7.025, 6.66, 13.597], [1.158, 3.918, 13.602], [1.154, 9.427, 13.608], [6.565, 3.91, 13.607], [6.565, 9.412, 13.597], [2.747, 5.398, 15.195], [2.729, 10.908, 15.246], [8.12, 5.3, 15.241], [8.124, 10.829, 15.248], [10.858, 2.659, 15.24], [10.873, 8.17, 15.214], [5.481, 2.546, 15.255], [5.468, 8.073, 15.243], [5.067, 0.132, 15.239], [5.06, 5.672, 15.25], [10.455, 0.036, 15.255], [10.46, 5.494, 15.23], [3.139, 2.79, 15.24], [3.123, 8.272, 15.244], [8.525, 2.894, 15.273], [8.543, 8.409, 15.234], [1.139, 3.924, 16.909], [1.142, 9.428, 16.897], [6.58, 3.937, 16.872], [6.622, 9.411, 16.896], [1.56, 1.19, 16.896], [1.621, 6.654, 16.82], [6.999, 1.194, 16.917], [7.026, 6.673, 16.895], [0.037, 0.077, 17.173], [0.073, 5.596, 17.125], [5.478, 10.885, 17.164], [5.46, 5.419, 17.167], [2.691, 2.834, 17.152], [2.676, 8.325, 17.164], [8.137, 2.676, 17.206], [8.178, 8.15, 17.155], [4.288, 1.595, 17.493], [4.316, 7.134, 17.561], [9.741, 1.637, 17.393], [9.836, 7.176, 17.218], [3.826, 4.405, 17.325], [3.834, 9.858, 17.308], [9.295, 4.422, 17.535], [9.276, 9.877, 17.539], [1.765, 9.549, 20.537], [1.664, 4.18, 20.281], [6.186, 10.033, 20.886], [6.294, 4.126, 20.638], [8.383, 1.812, 21.006], [7.14, 7.081, 20.675], [0.982, 1.401, 20.398], [0.858, 6.932, 20.647], [0.11, 5.479, 19.118], [0.133, 10.789, 19.122], [5.601, 5.653, 19.136], [5.547, 0.098, 19.071], [2.639, 2.626, 19.109], [2.511, 7.954, 19.13], [7.926, 3.099, 19.147], [8.202, 8.23, 19.126], [5.115, 8.079, 20.57], [5.104, 2.263, 20.856], [8.567, 5.381, 20.922], [8.281, 10.788, 20.379], [3.018, 0.206, 20.335], [3.246, 5.729, 20.767], [10.405, 3.091, 20.398], [10.468, 8.845, 20.987], [4.142, 6.919, 19.624], [4.117, 1.358, 19.558], [9.411, 4.358, 19.61], [9.43, 9.677, 19.629], [9.262, 3.43, 23.447], [6.656, 2.856, 23.5], [4.175, 2.304, 22.672], [1.656, 1.447, 23.255], [10.005, 0.887, 23.444], [8.523, 5.978, 23.036], [5.916, 5.426, 23.418], [3.363, 4.863, 22.653], [0.853, 4.139, 23.213], [7.983, 8.638, 23.407], [5.389, 8.098, 23.369], [2.855, 7.33, 23.472], [11.147, 6.677, 23.486], [7.403, 0.263, 23.468], [4.787, 10.77, 23.48], [2.275, 9.923, 23.458], [10.522, 9.259, 23.04], [11.123, 2.556, 25.43], [8.431, 1.866, 25.483], [5.811, 1.259, 25.475], [3.241, 0.754, 25.453], [0.723, -0.082, 25.431], [10.274, 5.083, 25.447], [7.725, 4.485, 25.411], [5.144, 3.84, 25.541], [2.846, 3.278, 24.717], [9.613, 7.665, 25.405], [7.078, 7.019, 25.356], [4.496, 6.422, 25.449], [2.002, 5.64, 25.459], [9.066, 10.237, 25.388], [6.459, 9.639, 25.462], [3.873, 9.041, 25.467], [1.288, 8.326, 25.442], [9.353, 3.499, 27.519], [6.796, 2.852, 27.519], [4.238, 2.204, 27.519], [1.68, 1.557, 27.519], [9.992, 0.909, 27.519], [8.714, 6.089, 27.519], [6.156, 5.442, 27.519], [3.599, 4.794, 27.519], [1.041, 4.147, 27.519], [8.074, 8.679, 27.519], [5.517, 8.032, 27.519], [2.959, 7.384, 27.519], [11.271, 6.737, 27.519], [7.435, 0.262, 27.519], [4.877, 10.622, 27.519], [2.32, 9.974, 27.519], [10.632, 9.327, 27.519], [10.952, 2.528, 29.482], [8.394, 1.88, 29.482], [5.837, 1.233, 29.482], [3.279, 0.585, 29.482], [0.722, -0.062, 29.482], [10.312, 5.118, 29.482], [7.755, 4.47, 29.482], [5.197, 3.823, 29.482], [2.64, 3.175, 29.482], [9.673, 7.708, 29.482], [7.115, 7.06, 29.482], [4.558, 6.413, 29.482], [2.0, 5.765, 29.482], [9.034, 10.298, 29.482], [6.476, 9.65, 29.482], [3.918, 9.003, 29.482], [1.361, 8.356, 29.482]]}, "notes_on_the_results": {"warnings": ["The ceramic's top, from which the height is taken, is at its highest Na, and 0.25 Å above the bare face's. Of the atoms in its outer 1 Å, 6 of 8 Na have risen by 0.15 to 0.54 Å, 3 of 8 O have risen by 0.10 to 0.31 Å, 1 of 8 Na has sunk by 0.11 Å and 4 of 8 O have sunk by 0.18 to 0.37 Å. The rest have kept their heights within 0.1 Å.", "The face's reconstructions come from short searches, so the film or the bare face may prefer yet another.", "To fit the cell, the film's area is reduced by over 5%. The metal's surface energy is that strained film's. The comparison with measurements used unstrained ones, so it doesn't test this one.", "The work to part, the contact angle and any cap on the work of adhesion are the strained film's too. A thick film or a drop would shed the strain, and its values would need a less strained cell."]}, "run_times": ["search of a film's placings with PET-MAD (228 atoms): 765 s on 16 vCPUs (AMD EPYC).", "r²SCAN+rVV10 relaxation of a slab (228 atoms): 903 s on 60 vCPUs (AMD EPYC).", "r²SCAN+rVV10 relaxation of a slab, 4 runs (68 to 160 atoms): 146 to 2,070 s each on 16 vCPUs (AMD EPYC).", "r²SCAN+rVV10 single point of a bare slab, 2 runs (160 atoms): 232 to 238 s each on 32 vCPUs (Intel Xeon).", "r²SCAN+rVV10 single point of a bare film in the DFT code, 2 runs (68 atoms): 92 to 116 s each on 16 vCPUs (AMD EPYC).", "r²SCAN+rVV10 single point of a joined cell, 2 runs (228 atoms): 235 to 334 s each on 32 vCPUs (AMD EPYC).", "r²SCAN+rVV10 single point of a crystal (20 atoms): 24 s on 16 vCPUs (Intel Xeon).", "HSE06 single point of a crystal (20 atoms): 71 s on 16 vCPUs (Intel Xeon).", "search of a film's placings with PET-MAD (228 atoms): 260 s on 16 vCPUs (Intel Xeon).", "r²SCAN+rVV10 relaxation of a joined cell (228 atoms): 1,044 s on 32 vCPUs (Intel Xeon).", "r²SCAN+rVV10 relaxation of a bare slab, 2 runs (160 atoms): 154 to 686 s each on 32 vCPUs (AMD EPYC).", "r²SCAN+rVV10 relaxation of a bare film in the DFT code, 2 runs (68 atoms): 238 to 1,227 s each on 16 vCPUs (AMD EPYC).", "r²SCAN+rVV10 relaxation of a metal's crystal and slab, 2 runs (8 atoms): 18 to 51 s each on 16 vCPUs (AMD EPYC)."]}